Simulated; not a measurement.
{"formula": "GaTeI", "space_group": "Pmn2_1", "property": "refractive index and optical absorption", "method": {"name": "r²SCAN+rVV10 by independent particles, moved to HSE06's gap, without excitons, local fields, phonons or spin–orbit coupling", "program": "dft", "known_error": "In our tests on 54 crystals with direct gaps over 1.2 eV, it missed the refractive index measured below the gap by 3% on average, while Abbe numbers were about a quarter too high, and absorption near the edge was often only half the measured."}, "notes": ["Local fields would lower the index and the absorption most for light polarised perpendicular to its layers. In our tests on four layered semiconductors, that index less the one within the layers was 0.2 to 0.6 too high, so a large birefringence may be half the real one, and a small one many times too small or of the wrong sign. If p, d or f levels of Te and I form a band edge, spin–orbit coupling mixes them, which can shrink the spread between polarisations.", "The onsets share the error of HSE06's gap. In our tests on 150 semiconductors to which it gave 1 to 4 eV, HSE06 missed the measured gap by 0.3 eV on average, and was up to about 1 eV too narrow in ionic ones.", "The remaining notes are on the crystal's structure and ground state.", "The gap in r²SCAN+rVV10 is typically 20 to 30% too narrow, by our tests.", "With spin–orbit coupling a gap in r²SCAN+rVV10 is usually too narrow, so it needn't be nearer the real one than the gap without."], "caution": "Some of these results are doubtful; see the notes after them.", "structure": {"cell": {"a": 4.151, "b": 8.437, "c": 5.968}, "sites": [["Ga", "2a", 0, 0.1152, 0], ["Te", "2a", 0, 0.8476, 0.2257], ["I", "2a", 0, 0.3629, 0.2396]], "relaxed_in": "r²SCAN+rVV10", "starting_structure": "a calculated one from the Alexandria database"}, "values": {"refractive_index_at_long_wavelengths": 2.58, "electronic_permittivity": 6.65, "refractive_index_at_589_nm": 2.85, "refractive_index_at_589_nm_by_polarisation": {"along a": 2.9, "along b": 2.76, "along c": 2.88}, "birefringence_at_long_wavelengths": 0.062, "birefringence_at_589_nm": 0.143, "abbe_number": null, "onset_of_direct_absorption_at_1_per_μm_eV": 2.59, "onset_above_band_gap_eV": 0.31, "onset_of_direct_absorption_at_10_per_μm_eV": 2.95, "direct_absorption_at_589_nm_per_μm": 0, "efficiency_of_an_ideal_solar_cell_0.5_μm_thick_by_direct_absorption_percent": 9.5}, "ground_state": {"method": "r²SCAN+rVV10", "program": "dft", "energy_above_hull_meV_per_atom": 0, "magnetic_order": "none"}, "notes_on_the_results": {"notes": ["Every transition is moved up by 0.50 eV, which makes the least direct gap 2.52 eV, as in HSE06. The band gap in HSE06 is 2.27 eV, and without phonons nothing is absorbed between the two.", "The transition across r²SCAN+rVV10's least direct gap, at Γ, is allowed: its Kane energy 2|p|²/m is 2.26 eV, as a mean over polarisations (6.8 along a, 0.00 along b and 0.00 along c).", "Some polarisation reaches 1 per μm at 2.53 eV, and at 2.88 eV all of them do, a spread of 0.36 eV. By axis, it is first reached at 2.53 eV along a, 2.88 eV along b and 2.73 eV along c.", "Up to 10 eV, the mean ε₂, smoothed by 0.1 eV, has peaks of 7.9 at 4.1 eV and 10 at 5.4 eV.", "The mean index rises by 0.3427 from 656 to 486 nm, for an Abbe number of 5.4, which doesn't count, since the crystal absorbs at or near those wavelengths.", "Sunlight (AM1.5G) offers 9.4 mA/cm² above the band gap of 2.27 eV, of which a film 500 nm thick on a mirror, with no reflection at its front, absorbs 5.3 by direct transitions. With only the radiative loss of a perfect absorber with that gap, a film's efficiency would be 9.5%.", "Spin–orbit coupling, which is left out, narrows the least direct gap by 0.35 eV, and may move the onsets by as much. A solar cell's efficiency could be far from this one."]}, "run_times": {"this_property": ["HSE06 single point with band energies (6 atoms, 64 k-points, bands at 3 k-points): 36 s on 16 vCPUs (Intel Xeon).", "r²SCAN+rVV10 single point with independent-particle optics (6 atoms, 90 k-points, 45-point k-mesh for the optics, 83 bands, k·p interpolation between the k-points): 66 s on 4 vCPUs (Intel Xeon).", "r²SCAN+rVV10 single point with independent-particle optics (6 atoms, 90 k-points, 1 k-point for the optics, 13 empty bands): 31 s on 4 vCPUs (Intel Xeon).", "Together these used 16 vCPU-minutes."]}}